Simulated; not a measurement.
{"material": "amorphous La₀.₈Hf₀.₂O₁.₆ on 4H-SiC", "family": "amorphous insulators on GaN and silicon carbide", "design": {"channel": "4H-SiC", "host": "La", "guest": "Hf", "share": 0.2, "nitrogen": 0}, "what": "one periodic stack of amorphous La₀.₈Hf₀.₂O₁.₆ and 4H-SiC(0001), with two interfaces", "formula": "Hf7La28C120H24O68Si120", "method": "Quenched from the melt with the learned potential PET-MAD, and partly relaxed in r²SCAN with the channel's inner planes held. The barriers use this stack's line-up, HSE06 edges for the channel, and dielectric-dependent PBE0 edges for the vibrating glass. The channel is two mirrored halves, whose backs are capped with hydrogen and face each other across a gap.", "check_against_measurements": {"summary": "Barriers for holes were compared with 18 photoemission values from three groups, mostly of simple oxides on GaN. A change of insulator within one group's values was 0.63 eV off, against 1.03 eV for predicting no change, but among the metal oxides alone it was hardly better than predicting no change. Barriers for electrons failed the same check (1.6 eV off, no better than no change), and oxynitrides, the interface's own dipole and the other properties are unchecked.", "properties": {"barrier for holes": {"bar": "missed, with an error in a change of 0.63 eV, where 0.5 was allowed and predicting no change gives 1.03", "least_change_taken_as_resolved": "0.65 eV"}}, "failed": {"barrier for electrons": "an error in a change of 1.63 eV, against a bar of 0.50 and 1.60 for predicting no change"}}, "known_limit": "Against 12 measured cases on GaN and SiC, ten of this method's conduction edges were within about 0.8 eV, as often high as low. MgO's was about 3 eV too low, and that of an oxide of Al and Ti 1.5 eV too high. So a change in the barrier for electrons between insulators was no better than predicting none.", "caveats": ["By our own rule, a cell is partly crystallised if its cations' strongest Bragg peak is over half a perfect crystal's. Glassy ones have 0.15 to 0.4 of it, and some lie between.", "The hybrid's gaps of these glasses can miss those of real films by about 2 eV either way. Silica's is 9.9 eV against a measured 8.9 (Afanas'ev and Stesmans, 2000), and MgO's barriers on GaN are 2.3 eV for holes and 0.1 for electrons, against a measured 1.2 and 2.8 (Supardan and colleagues, 2019)."], "quench_ps": 13.8, "partly_crystallised": false, "strongest_bragg_peak_of_the_cations": 0.259, "barriers_ev": {"electrons": 0.76, "holes": 1.469}, "r2scan_gap_at_one_k_point_ev": 1.56, "largest_force_left_ev_angstrom": 0.066, "structure_from_learned_potential": {"lattice_angstrom": [[9.228, 5.328, 0.0], [-9.228, 5.328, 0.0], [0.0, 0.0, 46.195]], "sites_fractional": [["Si", 0.0058, 0.5019, 0.5938], ["Si", 0.1679, 0.834, 0.5926], ["Si", 0.0032, 0.0019, 0.5948], ["Si", 0.1715, 0.336, 0.5948], ["Si", 0.3362, 0.6694, 0.5964], ["Si", 0.3362, 0.169, 0.5927], ["Si", 0.5045, 0.504, 0.5948], ["Si", 0.6682, 0.8347, 0.5959], ["Si", 0.5013, 0.0048, 0.5927], ["Si", 0.6662, 0.3344, 0.5856], ["Si", 0.8338, 0.6664, 0.5937], ["Si", 0.8356, 0.1708, 0.5943], ["C", 0.1702, 0.6679, 0.5802], ["C", 0.3341, 0.0017, 0.5789], ["C", 0.1681, 0.1683, 0.58], ["C", 0.3369, 0.5034, 0.581], ["C", 0.5017, 0.8353, 0.581], ["C", 0.4996, 0.3368, 0.5788], ["C", 0.6687, 0.6693, 0.5803], ["C", 0.8352, 0.0023, 0.5814], ["C", 0.6698, 0.1679, 0.5783], ["C", 0.8377, 0.5018, 0.579], ["C", 0.0001, 0.8343, 0.58], ["C", 0.0033, 0.3346, 0.5803], ["Si", 0.1678, 0.6666, 0.5392], ["Si", 0.333, 0.9998, 0.5385], ["Si", 0.1663, 0.1667, 0.5391], ["Si", 0.3339, 0.5011, 0.5397], ["Si", 0.4999, 0.8328, 0.5397], ["Si", 0.4994, 0.3341, 0.5379], ["Si", 0.6667, 0.6676, 0.5393], ["Si", 0.8336, 0.0002, 0.5397], ["Si", 0.6674, 0.1664, 0.5378], ["Si", 0.8346, 0.5007, 0.5381], ["Si", 0.9997, 0.8339, 0.5391], ["Si", 0.0009, 0.3334, 0.5392], ["C", 0.1667, 0.5, 0.5252], ["C", 0.3333, 0.8333, 0.5252], ["C", 0.1667, 1.0, 0.5252], ["C", 0.3333, 0.3333, 0.5252], ["C", 0.5, 0.6667, 0.5252], ["C", 0.5, 0.1667, 0.5252], ["C", 0.6667, 0.5, 0.5252], ["C", 0.8333, 0.8333, 0.5252], ["C", 0.6667, 1.0, 0.5252], ["C", 0.8333, 0.3333, 0.5252], ["C", 0.0, 0.6667, 0.5252], ["C", 0.0, 0.1667, 0.5252], ["Si", 0.1667, 0.5, 0.4842], ["Si", 0.3333, 0.8333, 0.4842], ["Si", 0.1667, 1.0, 0.4842], ["Si", 0.3333, 0.3333, 0.4842], ["Si", 0.5, 0.6667, 0.4842], ["Si", 0.5, 0.1667, 0.4842], ["Si", 0.6667, 0.5, 0.4842], ["Si", 0.8333, 0.8333, 0.4842], ["Si", 0.6667, 1.0, 0.4842], ["Si", 0.8333, 0.3333, 0.4842], ["Si", 0.0, 0.6667, 0.4842], ["Si", 0.0, 0.1667, 0.4842], ["C", 0.1667, 0.6667, 0.4706], ["C", 0.3333, 0.0, 0.4706], ["C", 0.1667, 0.1667, 0.4706], ["C", 0.3333, 0.5, 0.4706], ["C", 0.5, 0.8333, 0.4706], ["C", 0.5, 0.3333, 0.4706], ["C", 0.6667, 0.6667, 0.4706], ["C", 0.8333, 0.0, 0.4706], ["C", 0.6667, 0.1667, 0.4706], ["C", 0.8333, 0.5, 0.4706], ["C", 0.0, 0.8333, 0.4706], ["C", 0.0, 0.3333, 0.4706], ["Si", 0.1667, 0.6667, 0.4297], ["Si", 0.3333, 0.0, 0.4297], ["Si", 0.1667, 0.1667, 0.4297], ["Si", 0.3333, 0.5, 0.4297], ["Si", 0.5, 0.8333, 0.4297], ["Si", 0.5, 0.3333, 0.4297], ["Si", 0.6667, 0.6667, 0.4297], ["Si", 0.8333, 0.0, 0.4297], ["Si", 0.6667, 0.1667, 0.4297], ["Si", 0.8333, 0.5, 0.4297], ["Si", 0.0, 0.8333, 0.4297], ["Si", 0.0, 0.3333, 0.4297], ["C", 1.0, 0.5, 0.4162], ["C", 0.1667, 0.8333, 0.4162], ["C", 0.0, 0.0, 0.4162], ["C", 0.1667, 0.3333, 0.4162], ["C", 0.3333, 0.6667, 0.4162], ["C", 0.3333, 0.1667, 0.4162], ["C", 0.5, 0.5, 0.4162], ["C", 0.6667, 0.8333, 0.4162], ["C", 0.5, 1.0, 0.4162], ["C", 0.6667, 0.3333, 0.4162], ["C", 0.8333, 0.6667, 0.4162], ["C", 0.8333, 0.1667, 0.4162], ["Si", 1.0, 0.5, 0.3752], ["Si", 0.1667, 0.8333, 0.3752], ["Si", 0.0, 0.0, 0.3752], ["Si", 0.1667, 0.3333, 0.3752], ["Si", 0.3333, 0.6667, 0.3752], ["Si", 0.3333, 0.1667, 0.3752], ["Si", 0.5, 0.5, 0.3752], ["Si", 0.6667, 0.8333, 0.3752], ["Si", 0.5, 1.0, 0.3752], ["Si", 0.6667, 0.3333, 0.3752], ["Si", 0.8333, 0.6667, 0.3752], ["Si", 0.8333, 0.1667, 0.3752], ["C", 0.1667, 0.6667, 0.3616], ["C", 0.3333, 0.0, 0.3616], ["C", 0.1667, 0.1667, 0.3616], ["C", 0.3333, 0.5, 0.3616], ["C", 0.5, 0.8333, 0.3616], ["C", 0.5, 0.3333, 0.3616], ["C", 0.6667, 0.6667, 0.3616], ["C", 0.8333, 0.0, 0.3616], ["C", 0.6667, 0.1667, 0.3616], ["C", 0.8333, 0.5, 0.3616], ["C", 0.0, 0.8333, 0.3616], ["C", 0.0, 0.3333, 0.3616], ["H", 0.1667, 0.6667, 0.3384], ["H", 0.3333, 0.0, 0.3384], ["H", 0.1667, 0.1667, 0.3384], ["H", 0.3333, 0.5, 0.3384], ["H", 0.5, 0.8333, 0.3384], ["H", 0.5, 0.3333, 0.3384], ["H", 0.6667, 0.6667, 0.3384], ["H", 0.8333, 0.0, 0.3384], ["H", 0.6667, 0.1667, 0.3384], ["H", 0.8333, 0.5, 0.3384], ["H", 0.0, 0.8333, 0.3384], ["H", 0.0, 0.3333, 0.3384], ["Si", 0.0014, 0.4977, 0.0002], ["Si", 0.1638, 0.8309, 0.9984], ["Si", 0.0018, 0.0024, 0.9989], ["Si", 0.1664, 0.3333, 0.0042], ["Si", 0.3294, 0.6646, 0.0006], ["Si", 0.3371, 0.1727, 0.9989], ["Si", 0.4994, 0.5038, 0.0012], ["Si", 0.6701, 0.8383, 0.0001], ["Si", 0.5004, 0.0008, 0.9998], ["Si", 0.6676, 0.3377, 0.9983], ["Si", 0.8315, 0.6695, 0.9977], ["Si", 0.8331, 0.1682, 0.9997], ["C", 0.1656, 0.6669, 0.0137], ["C", 0.3324, 0.0008, 0.0123], ["C", 0.1683, 0.166, 0.0139], ["C", 0.3324, 0.5017, 0.0149], ["C", 0.4995, 0.8331, 0.0134], ["C", 0.5019, 0.3369, 0.0135], ["C", 0.6679, 0.6705, 0.0135], ["C", 0.8359, 0.0029, 0.0135], ["C", 0.666, 0.169, 0.013], ["C", 0.8347, 0.503, 0.0124], ["C", 0.9991, 0.8343, 0.0126], ["C", 0.9983, 0.332, 0.0149], ["Si", 0.1663, 0.6671, 0.0544], ["Si", 0.333, 0.0001, 0.0538], ["Si", 0.1669, 0.1663, 0.0547], ["Si", 0.3329, 0.5002, 0.0553], ["Si", 0.4999, 0.8333, 0.0544], ["Si", 0.5007, 0.3336, 0.0543], ["Si", 0.6676, 0.6676, 0.0543], ["Si", 0.8339, 0.0004, 0.0543], ["Si", 0.6665, 0.1673, 0.054], ["Si", 0.8334, 0.5007, 0.0537], ["Si", 0.9996, 0.8332, 0.0537], ["Si", 0.9996, 0.333, 0.0552], ["C", 0.1667, 0.5, 0.068], ["C", 0.3333, 0.8333, 0.068], ["C", 0.1667, 1.0, 0.068], ["C", 0.3333, 0.3333, 0.068], ["C", 0.5, 0.6667, 0.068], ["C", 0.5, 0.1667, 0.068], ["C", 0.6667, 0.5, 0.068], ["C", 0.8333, 0.8333, 0.068], ["C", 0.6667, 1.0, 0.068], ["C", 0.8333, 0.3333, 0.068], ["C", 0.0, 0.6667, 0.068], ["C", 0.0, 0.1667, 0.068], ["Si", 0.1667, 0.5, 0.109], ["Si", 0.3333, 0.8333, 0.109], ["Si", 0.1667, 1.0, 0.109], ["Si", 0.3333, 0.3333, 0.109], ["Si", 0.5, 0.6667, 0.109], ["Si", 0.5, 0.1667, 0.109], ["Si", 0.6667, 0.5, 0.109], ["Si", 0.8333, 0.8333, 0.109], ["Si", 0.6667, 1.0, 0.109], ["Si", 0.8333, 0.3333, 0.109], ["Si", 0.0, 0.6667, 0.109], ["Si", 0.0, 0.1667, 0.109], ["C", 0.1667, 0.6667, 0.1227], ["C", 0.3333, 0.0, 0.1227], ["C", 0.1667, 0.1667, 0.1227], ["C", 0.3333, 0.5, 0.1227], ["C", 0.5, 0.8333, 0.1227], ["C", 0.5, 0.3333, 0.1227], ["C", 0.6667, 0.6667, 0.1227], ["C", 0.8333, 0.0, 0.1227], ["C", 0.6667, 0.1667, 0.1227], ["C", 0.8333, 0.5, 0.1227], ["C", 0.0, 0.8333, 0.1227], ["C", 0.0, 0.3333, 0.1227], ["Si", 0.1667, 0.6667, 0.1635], ["Si", 0.3333, 0.0, 0.1635], ["Si", 0.1667, 0.1667, 0.1635], ["Si", 0.3333, 0.5, 0.1635], ["Si", 0.5, 0.8333, 0.1635], ["Si", 0.5, 0.3333, 0.1635], ["Si", 0.6667, 0.6667, 0.1635], ["Si", 0.8333, 0.0, 0.1635], ["Si", 0.6667, 0.1667, 0.1635], ["Si", 0.8333, 0.5, 0.1635], ["Si", 0.0, 0.8333, 0.1635], ["Si", 0.0, 0.3333, 0.1635], ["C", 1.0, 0.5, 0.177], ["C", 0.1667, 0.8333, 0.177], ["C", 0.0, 0.0, 0.177], ["C", 0.1667, 0.3333, 0.177], ["C", 0.3333, 0.6667, 0.177], ["C", 0.3333, 0.1667, 0.177], ["C", 0.5, 0.5, 0.177], ["C", 0.6667, 0.8333, 0.177], ["C", 0.5, 1.0, 0.177], ["C", 0.6667, 0.3333, 0.177], ["C", 0.8333, 0.6667, 0.177], ["C", 0.8333, 0.1667, 0.177], ["Si", 1.0, 0.5, 0.218], ["Si", 0.1667, 0.8333, 0.218], ["Si", 0.0, 0.0, 0.218], ["Si", 0.1667, 0.3333, 0.218], ["Si", 0.3333, 0.6667, 0.218], ["Si", 0.3333, 0.1667, 0.218], ["Si", 0.5, 0.5, 0.218], ["Si", 0.6667, 0.8333, 0.218], ["Si", 0.5, 1.0, 0.218], ["Si", 0.6667, 0.3333, 0.218], ["Si", 0.8333, 0.6667, 0.218], ["Si", 0.8333, 0.1667, 0.218], ["C", 0.1667, 0.6667, 0.2317], ["C", 0.3333, 0.0, 0.2317], ["C", 0.1667, 0.1667, 0.2317], ["C", 0.3333, 0.5, 0.2317], ["C", 0.5, 0.8333, 0.2317], ["C", 0.5, 0.3333, 0.2317], ["C", 0.6667, 0.6667, 0.2317], ["C", 0.8333, 0.0, 0.2317], ["C", 0.6667, 0.1667, 0.2317], ["C", 0.8333, 0.5, 0.2317], ["C", 0.0, 0.8333, 0.2317], ["C", 0.0, 0.3333, 0.2317], ["H", 0.1667, 0.6667, 0.2548], ["H", 0.3333, 0.0, 0.2548], ["H", 0.1667, 0.1667, 0.2548], ["H", 0.3333, 0.5, 0.2548], ["H", 0.5, 0.8333, 0.2548], ["H", 0.5, 0.3333, 0.2548], ["H", 0.6667, 0.6667, 0.2548], ["H", 0.8333, 0.0, 0.2548], ["H", 0.6667, 0.1667, 0.2548], ["H", 0.8333, 0.5, 0.2548], ["H", 0.0, 0.8333, 0.2548], ["H", 0.0, 0.3333, 0.2548], ["O", 0.4838, 0.9757, 0.7321], ["O", 0.0105, 0.0136, 0.9636], ["La", 0.673, 0.1801, 0.9294], ["O", 0.466, 0.4833, 0.8592], ["Hf", 0.6098, 0.6679, 0.838], ["O", 0.2169, 0.7492, 0.8567], ["O", 0.9022, 0.9988, 0.7616], ["O", 0.2153, 0.1643, 0.6827], ["O", 0.5099, 0.4991, 0.6299], ["O", 0.6679, 0.3429, 0.963], ["O", 0.4278, 0.89, 0.9097], ["O", 0.5231, 0.424, 0.7086], ["O", 0.8834, 0.3399, 0.7417], ["O", 0.241, 0.3149, 0.7949], ["O", 0.5923, 0.7957, 0.746], ["La", 0.3596, 0.485, 0.6655], ["La", 0.4185, 0.3856, 0.7584], ["O", 0.3389, 0.1838, 0.9639], ["O", 0.5259, 0.8012, 0.8429], ["La", 0.4184, 0.0486, 0.7798], ["O", 0.7559, 0.6375, 0.8587], ["La", 0.6242, 0.3682, 0.8579], ["La", 0.806, 0.7603, 0.6687], ["O", 0.8607, 0.152, 0.9089], ["O", 0.0993, 0.1133, 0.9086], ["La", 0.0826, 0.3104, 0.9378], ["O", 0.1394, 0.0081, 0.8448], ["O", 0.3357, 0.67, 0.6321], ["O", 0.3933, 0.7112, 0.6925], ["La", 0.2443, 0.243, 0.869], ["La", 0.7719, 0.4848, 0.7228], ["La", 0.7556, 0.0675, 0.7345], ["La", 0.1345, 0.6755, 0.6686], ["La", 0.9493, 0.594, 0.931], ["La", 0.2698, 0.5381, 0.8064], ["O", 0.6697, 0.1106, 0.8575], ["O", 0.1163, 0.4412, 0.685], ["O", 0.176, 0.4256, 0.8515], ["O", 0.1546, 0.8191, 0.9633], ["O", 0.6746, 0.8548, 0.9644], ["O", 0.8615, 0.5809, 0.7713], ["O", 0.2919, 0.1352, 0.7476], ["La", 0.3107, 0.6124, 0.8841], ["O", 0.2892, 0.5214, 0.7464], ["O", 0.8366, 0.7373, 0.7229], ["La", 0.062, 0.9965, 0.7244], ["O", 0.8768, 0.55, 0.6791], ["O", 0.6607, 0.07, 0.7899], ["O", 0.6702, 0.8346, 0.6313], ["La", 0.4095, 0.9853, 0.8617], ["O", 0.0924, 0.8765, 0.778], ["Hf", 0.0853, 0.6898, 0.7678], ["La", 0.0059, 0.7621, 0.8541], ["O", 0.0119, 0.4823, 0.9656], ["O", 0.3328, 0.9622, 0.6767], ["O", 0.8396, 0.1763, 0.9648], ["La", 0.4515, 0.1655, 0.7062], ["O", 0.3444, 0.1745, 0.6275], ["O", 0.1679, 0.8372, 0.6278], ["O", 0.1166, 0.6424, 0.7275], ["O", 0.8464, 0.4394, 0.8378], ["O", 0.9183, 0.1621, 0.8272], ["La", 0.8059, 0.3492, 0.7907], ["O", 0.3084, 0.7755, 0.7753], ["O", 0.6754, 0.2169, 0.6878], ["O", 0.7488, 0.3959, 0.9022], ["O", 0.4883, 0.5129, 0.9669], ["O", 0.0627, 0.5144, 0.7892], ["O", 0.3271, 0.6593, 0.9649], ["La", 0.9282, 0.3183, 0.8676], ["O", 0.8291, 0.1837, 0.6296], ["O", 0.1754, 0.3369, 0.6301], ["O", 0.3015, 0.4087, 0.9105], ["Hf", 0.2034, 0.0146, 0.6538], ["O", 0.8279, 0.6462, 0.6282], ["La", 0.76, 0.3677, 0.6475], ["Hf", 0.7114, 0.006, 0.8258], ["O", 0.0421, 0.8659, 0.6802], ["O", 0.7931, 0.9803, 0.6887], ["Hf", 0.4888, 0.8056, 0.9421], ["La", 0.2315, 0.0099, 0.9297], ["La", 0.0629, 0.0785, 0.802], ["O", 0.0147, 0.0051, 0.6307], ["O", 0.5043, 0.992, 0.9641], ["La", 0.7635, 0.7505, 0.7691], ["O", 0.8241, 0.6726, 0.9624], ["O", 0.5896, 0.2934, 0.7604], ["O", 0.5527, 0.7062, 0.9138], ["O", 0.0783, 0.4873, 0.9058], ["Hf", 0.4001, 0.7542, 0.7354], ["La", 0.994, 0.1863, 0.6655], ["La", 0.5301, 0.4673, 0.9247], ["O", 0.0049, 0.8093, 0.9043], ["Hf", 0.0885, 0.4179, 0.7275], ["O", 0.5467, 0.582, 0.7987], ["La", 0.8665, 0.9248, 0.9229], ["La", 0.5543, 0.9283, 0.6641], ["O", 0.7871, 0.8598, 0.8194], ["O", 0.0316, 0.2116, 0.7208], ["O", 0.5159, 0.032, 0.6269], ["O", 0.9991, 0.5003, 0.629], ["O", 0.4174, 0.183, 0.8918], ["O", 0.4681, 0.1637, 0.8249]]}, "structure_after_r2scan": {"lattice_angstrom": [[9.228, 5.328, 0.0], [-9.228, 5.328, 0.0], [0.0, 0.0, 46.195]], "sites_fractional": [["Si", 0.0042, 0.4982, 0.593], ["Si", 0.1638, 0.8297, 0.5927], ["Si", 0.003, 0.0014, 0.5929], ["Si", 0.1688, 0.3319, 0.5952], ["Si", 0.3341, 0.6687, 0.5959], ["Si", 0.332, 0.1638, 0.5929], ["Si", 0.5031, 0.5029, 0.5957], ["Si", 0.6677, 0.8329, 0.5953], ["Si", 0.4987, 0.0031, 0.5935], ["Si", 0.6655, 0.3329, 0.582], ["Si", 0.8314, 0.6656, 0.5937], ["Si", 0.8359, 0.1687, 0.5938], ["C", 0.1677, 0.6656, 0.5798], ["C", 0.3317, 0.9981, 0.5792], ["C", 0.1688, 0.1679, 0.5792], ["C", 0.3354, 0.5012, 0.5816], ["C", 0.5012, 0.8352, 0.5811], ["C", 0.4985, 0.3341, 0.5797], ["C", 0.6663, 0.6667, 0.5802], ["C", 0.8337, 0.0006, 0.5807], ["C", 0.6681, 0.1664, 0.5787], ["C", 0.8355, 0.5, 0.579], ["C", 0.9981, 0.8316, 0.5795], ["C", 0.0026, 0.3322, 0.5798], ["Si", 0.1676, 0.6663, 0.5391], ["Si", 0.3321, 0.9986, 0.5388], ["Si", 0.1666, 0.1667, 0.539], ["Si", 0.3339, 0.5009, 0.5401], ["Si", 0.4995, 0.8328, 0.5398], ["Si", 0.4982, 0.3337, 0.5378], ["Si", 0.6661, 0.6674, 0.5394], ["Si", 0.8336, 0.0, 0.5395], ["Si", 0.6671, 0.1653, 0.5375], ["Si", 0.8349, 0.5011, 0.5376], ["Si", 0.9993, 0.8333, 0.539], ["Si", 0.0014, 0.3329, 0.5392], ["C", 0.1667, 0.5, 0.5252], ["C", 0.3333, 0.8333, 0.5252], ["C", 0.1667, 1.0, 0.5252], ["C", 0.3333, 0.3333, 0.5252], ["C", 0.5, 0.6667, 0.5252], ["C", 0.5, 0.1667, 0.5252], ["C", 0.6667, 0.5, 0.5252], ["C", 0.8333, 0.8333, 0.5252], ["C", 0.6667, 1.0, 0.5252], ["C", 0.8333, 0.3333, 0.5252], ["C", 0.0, 0.6667, 0.5252], ["C", 0.0, 0.1667, 0.5252], ["Si", 0.1667, 0.5, 0.4842], ["Si", 0.3333, 0.8333, 0.4842], ["Si", 0.1667, 1.0, 0.4842], ["Si", 0.3333, 0.3333, 0.4842], ["Si", 0.5, 0.6667, 0.4842], ["Si", 0.5, 0.1667, 0.4842], ["Si", 0.6667, 0.5, 0.4842], ["Si", 0.8333, 0.8333, 0.4842], ["Si", 0.6667, 1.0, 0.4842], ["Si", 0.8333, 0.3333, 0.4842], ["Si", 0.0, 0.6667, 0.4842], ["Si", 0.0, 0.1667, 0.4842], ["C", 0.1667, 0.6667, 0.4706], ["C", 0.3333, 0.0, 0.4706], ["C", 0.1667, 0.1667, 0.4706], ["C", 0.3333, 0.5, 0.4706], ["C", 0.5, 0.8333, 0.4706], ["C", 0.5, 0.3333, 0.4706], ["C", 0.6667, 0.6667, 0.4706], ["C", 0.8333, 0.0, 0.4706], ["C", 0.6667, 0.1667, 0.4706], ["C", 0.8333, 0.5, 0.4706], ["C", 0.0, 0.8333, 0.4706], ["C", 0.0, 0.3333, 0.4706], ["Si", 0.1667, 0.6667, 0.4297], ["Si", 0.3333, 0.0, 0.4297], ["Si", 0.1667, 0.1667, 0.4297], ["Si", 0.3333, 0.5, 0.4297], ["Si", 0.5, 0.8333, 0.4297], ["Si", 0.5, 0.3333, 0.4297], ["Si", 0.6667, 0.6667, 0.4297], ["Si", 0.8333, 0.0, 0.4297], ["Si", 0.6667, 0.1667, 0.4297], ["Si", 0.8333, 0.5, 0.4297], ["Si", 0.0, 0.8333, 0.4297], ["Si", 0.0, 0.3333, 0.4297], ["C", 1.0, 0.5, 0.4162], ["C", 0.1667, 0.8333, 0.4162], ["C", 0.0, 0.0, 0.4162], ["C", 0.1667, 0.3333, 0.4162], ["C", 0.3333, 0.6667, 0.4162], ["C", 0.3333, 0.1667, 0.4162], ["C", 0.5, 0.5, 0.4162], ["C", 0.6667, 0.8333, 0.4162], ["C", 0.5, 1.0, 0.4162], ["C", 0.6667, 0.3333, 0.4162], ["C", 0.8333, 0.6667, 0.4162], ["C", 0.8333, 0.1667, 0.4162], ["Si", 1.0, 0.5, 0.3752], ["Si", 0.1667, 0.8333, 0.3752], ["Si", 0.0, 0.0, 0.3752], ["Si", 0.1667, 0.3333, 0.3752], ["Si", 0.3333, 0.6667, 0.3752], ["Si", 0.3333, 0.1667, 0.3752], ["Si", 0.5, 0.5, 0.3752], ["Si", 0.6667, 0.8333, 0.3752], ["Si", 0.5, 1.0, 0.3752], ["Si", 0.6667, 0.3333, 0.3752], ["Si", 0.8333, 0.6667, 0.3752], ["Si", 0.8333, 0.1667, 0.3752], ["C", 0.1667, 0.6667, 0.3616], ["C", 0.3333, 0.0, 0.3616], ["C", 0.1667, 0.1667, 0.3616], ["C", 0.3333, 0.5, 0.3616], ["C", 0.5, 0.8333, 0.3616], ["C", 0.5, 0.3333, 0.3616], ["C", 0.6667, 0.6667, 0.3616], ["C", 0.8333, 0.0, 0.3616], ["C", 0.6667, 0.1667, 0.3616], ["C", 0.8333, 0.5, 0.3616], ["C", 0.0, 0.8333, 0.3616], ["C", 0.0, 0.3333, 0.3616], ["H", 0.1667, 0.6667, 0.3384], ["H", 0.3333, 0.0, 0.3384], ["H", 0.1667, 0.1667, 0.3384], ["H", 0.3333, 0.5, 0.3384], ["H", 0.5, 0.8333, 0.3384], ["H", 0.5, 0.3333, 0.3384], ["H", 0.6667, 0.6667, 0.3384], ["H", 0.8333, 0.0, 0.3384], ["H", 0.6667, 0.1667, 0.3384], ["H", 0.8333, 0.5, 0.3384], ["H", 0.0, 0.8333, 0.3384], ["H", 0.0, 0.3333, 0.3384], ["Si", 0.0032, 0.4975, 0.0003], ["Si", 0.162, 0.8284, 0.9988], ["Si", 0.9974, 0.9988, 0.999], ["Si", 0.1664, 0.3329, 0.0096], ["Si", 0.3282, 0.6643, 0.0007], ["Si", 0.3372, 0.17, 0.998], ["Si", 0.4997, 0.5008, 0.0008], ["Si", 0.6676, 0.8354, 1.0], ["Si", 0.4979, 0.9975, 0.9996], ["Si", 0.6675, 0.3355, 0.9977], ["Si", 0.8312, 0.6687, 0.9975], ["Si", 0.829, 0.1642, 0.0], ["C", 0.1652, 0.6656, 0.0142], ["C", 0.331, 0.9993, 0.0122], ["C", 0.1674, 0.1653, 0.013], ["C", 0.3326, 0.5007, 0.0148], ["C", 0.4983, 0.8311, 0.0135], ["C", 0.5011, 0.3342, 0.0131], ["C", 0.6666, 0.6681, 0.0133], ["C", 0.8332, 0.0003, 0.0136], ["C", 0.664, 0.1668, 0.013], ["C", 0.8349, 0.5015, 0.0119], ["C", 0.998, 0.8333, 0.0127], ["C", 0.9974, 0.3295, 0.0149], ["Si", 0.1663, 0.6673, 0.0545], ["Si", 0.3333, 0.0001, 0.0536], ["Si", 0.1668, 0.1653, 0.0551], ["Si", 0.3339, 0.501, 0.0558], ["Si", 0.4997, 0.8332, 0.0543], ["Si", 0.501, 0.333, 0.0539], ["Si", 0.6676, 0.6671, 0.054], ["Si", 0.8328, 0.9992, 0.0543], ["Si", 0.6656, 0.1665, 0.0539], ["Si", 0.8335, 0.501, 0.0534], ["Si", 0.9988, 0.8326, 0.0537], ["Si", 0.9986, 0.3325, 0.0558], ["C", 0.1667, 0.5, 0.068], ["C", 0.3333, 0.8333, 0.068], ["C", 0.1667, 1.0, 0.068], ["C", 0.3333, 0.3333, 0.068], ["C", 0.5, 0.6667, 0.068], ["C", 0.5, 0.1667, 0.068], ["C", 0.6667, 0.5, 0.068], ["C", 0.8333, 0.8333, 0.068], ["C", 0.6667, 1.0, 0.068], ["C", 0.8333, 0.3333, 0.068], ["C", 0.0, 0.6667, 0.068], ["C", 0.0, 0.1667, 0.068], ["Si", 0.1667, 0.5, 0.109], ["Si", 0.3333, 0.8333, 0.109], ["Si", 0.1667, 1.0, 0.109], ["Si", 0.3333, 0.3333, 0.109], ["Si", 0.5, 0.6667, 0.109], ["Si", 0.5, 0.1667, 0.109], ["Si", 0.6667, 0.5, 0.109], ["Si", 0.8333, 0.8333, 0.109], ["Si", 0.6667, 1.0, 0.109], ["Si", 0.8333, 0.3333, 0.109], ["Si", 0.0, 0.6667, 0.109], ["Si", 0.0, 0.1667, 0.109], ["C", 0.1667, 0.6667, 0.1227], ["C", 0.3333, 0.0, 0.1227], ["C", 0.1667, 0.1667, 0.1227], ["C", 0.3333, 0.5, 0.1227], ["C", 0.5, 0.8333, 0.1227], ["C", 0.5, 0.3333, 0.1227], ["C", 0.6667, 0.6667, 0.1227], ["C", 0.8333, 0.0, 0.1227], ["C", 0.6667, 0.1667, 0.1227], ["C", 0.8333, 0.5, 0.1227], ["C", 0.0, 0.8333, 0.1227], ["C", 0.0, 0.3333, 0.1227], ["Si", 0.1667, 0.6667, 0.1635], ["Si", 0.3333, 0.0, 0.1635], ["Si", 0.1667, 0.1667, 0.1635], ["Si", 0.3333, 0.5, 0.1635], ["Si", 0.5, 0.8333, 0.1635], ["Si", 0.5, 0.3333, 0.1635], ["Si", 0.6667, 0.6667, 0.1635], ["Si", 0.8333, 0.0, 0.1635], ["Si", 0.6667, 0.1667, 0.1635], ["Si", 0.8333, 0.5, 0.1635], ["Si", 0.0, 0.8333, 0.1635], ["Si", 0.0, 0.3333, 0.1635], ["C", 1.0, 0.5, 0.177], ["C", 0.1667, 0.8333, 0.177], ["C", 0.0, 0.0, 0.177], ["C", 0.1667, 0.3333, 0.177], ["C", 0.3333, 0.6667, 0.177], ["C", 0.3333, 0.1667, 0.177], ["C", 0.5, 0.5, 0.177], ["C", 0.6667, 0.8333, 0.177], ["C", 0.5, 1.0, 0.177], ["C", 0.6667, 0.3333, 0.177], ["C", 0.8333, 0.6667, 0.177], ["C", 0.8333, 0.1667, 0.177], ["Si", 1.0, 0.5, 0.218], ["Si", 0.1667, 0.8333, 0.218], ["Si", 0.0, 0.0, 0.218], ["Si", 0.1667, 0.3333, 0.218], ["Si", 0.3333, 0.6667, 0.218], ["Si", 0.3333, 0.1667, 0.218], ["Si", 0.5, 0.5, 0.218], ["Si", 0.6667, 0.8333, 0.218], ["Si", 0.5, 1.0, 0.218], ["Si", 0.6667, 0.3333, 0.218], ["Si", 0.8333, 0.6667, 0.218], ["Si", 0.8333, 0.1667, 0.218], ["C", 0.1667, 0.6667, 0.2317], ["C", 0.3333, 0.0, 0.2317], ["C", 0.1667, 0.1667, 0.2317], ["C", 0.3333, 0.5, 0.2317], ["C", 0.5, 0.8333, 0.2317], ["C", 0.5, 0.3333, 0.2317], ["C", 0.6667, 0.6667, 0.2317], ["C", 0.8333, 0.0, 0.2317], ["C", 0.6667, 0.1667, 0.2317], ["C", 0.8333, 0.5, 0.2317], ["C", 0.0, 0.8333, 0.2317], ["C", 0.0, 0.3333, 0.2317], ["H", 0.1667, 0.6667, 0.2548], ["H", 0.3333, 0.0, 0.2548], ["H", 0.1667, 0.1667, 0.2548], ["H", 0.3333, 0.5, 0.2548], ["H", 0.5, 0.8333, 0.2548], ["H", 0.5, 0.3333, 0.2548], ["H", 0.6667, 0.6667, 0.2548], ["H", 0.8333, 0.0, 0.2548], ["H", 0.6667, 0.1667, 0.2548], ["H", 0.8333, 0.5, 0.2548], ["H", 0.0, 0.8333, 0.2548], ["H", 0.0, 0.3333, 0.2548], ["O", 0.4715, 0.937, 0.7302], ["O", 0.0039, 0.0114, 0.9637], ["La", 0.6633, 0.1596, 0.9289], ["O", 0.4509, 0.456, 0.8597], ["Hf", 0.5996, 0.6403, 0.8389], ["O", 0.2076, 0.7193, 0.857], ["O", 0.8915, 0.9645, 0.7625], ["O", 0.2397, 0.1695, 0.6821], ["O", 0.5092, 0.4931, 0.631], ["O", 0.6693, 0.34, 0.9623], ["O", 0.418, 0.8784, 0.9101], ["O", 0.516, 0.4023, 0.7082], ["O", 0.8714, 0.3006, 0.7424], ["O", 0.23, 0.2801, 0.7963], ["O", 0.5757, 0.7526, 0.7464], ["La", 0.3464, 0.4217, 0.6687], ["La", 0.4123, 0.3544, 0.7601], ["O", 0.3353, 0.1765, 0.9628], ["O", 0.5156, 0.7739, 0.8425], ["La", 0.4057, 0.012, 0.7788], ["O", 0.7421, 0.6143, 0.8617], ["La", 0.6079, 0.3412, 0.8573], ["La", 0.7746, 0.7285, 0.6702], ["O", 0.8483, 0.126, 0.9093], ["O", 0.085, 0.0791, 0.9077], ["La", 0.0604, 0.2678, 0.9368], ["O", 0.1358, 0.9718, 0.8448], ["O", 0.3317, 0.6765, 0.6313], ["O", 0.3748, 0.6713, 0.6921], ["La", 0.2271, 0.2125, 0.8683], ["La", 0.7682, 0.4526, 0.7211], ["La", 0.7399, 0.0296, 0.7354], ["La", 0.1341, 0.6413, 0.6672], ["La", 0.9298, 0.5602, 0.9318], ["La", 0.2557, 0.5028, 0.8069], ["O", 0.6576, 0.0842, 0.856], ["O", 0.0963, 0.4007, 0.6846], ["O", 0.1618, 0.3966, 0.852], ["O", 0.1505, 0.8111, 0.964], ["O", 0.6701, 0.8491, 0.9642], ["O", 0.8468, 0.5456, 0.7702], ["O", 0.284, 0.1067, 0.7485], ["La", 0.2932, 0.5829, 0.8851], ["O", 0.2741, 0.4792, 0.7459], ["O", 0.8318, 0.7128, 0.722], ["La", 0.0536, 0.9662, 0.726], ["O", 0.8735, 0.5388, 0.6774], ["O", 0.6506, 0.036, 0.7897], ["O", 0.6689, 0.8291, 0.6306], ["La", 0.3969, 0.9572, 0.8605], ["O", 0.0799, 0.8394, 0.7776], ["Hf", 0.0715, 0.6516, 0.7677], ["La", 0.9922, 0.7247, 0.8545], ["O", 0.0184, 0.476, 0.9663], ["O", 0.2844, 0.9217, 0.6798], ["O", 0.834, 0.1736, 0.9653], ["La", 0.4401, 0.1387, 0.706], ["O", 0.3348, 0.1635, 0.6279], ["O", 0.1577, 0.8273, 0.628], ["O", 0.0958, 0.5986, 0.7274], ["O", 0.832, 0.4167, 0.8376], ["O", 0.9092, 0.1254, 0.8287], ["La", 0.7856, 0.3152, 0.7906], ["O", 0.2949, 0.7389, 0.7743], ["O", 0.671, 0.2281, 0.6871], ["O", 0.7337, 0.3688, 0.9017], ["O", 0.4839, 0.5068, 0.9665], ["O", 0.0476, 0.4813, 0.7906], ["O", 0.3251, 0.6547, 0.9653], ["La", 0.9127, 0.2901, 0.8667], ["O", 0.8263, 0.1793, 0.629], ["O", 0.1667, 0.3239, 0.6304], ["O", 0.284, 0.3767, 0.911], ["Hf", 0.187, 0.0002, 0.6534], ["O", 0.8221, 0.6416, 0.6281], ["La", 0.75, 0.3576, 0.6461], ["Hf", 0.7011, 0.9743, 0.826], ["O", 0.0013, 0.908, 0.6779], ["O", 0.7454, 0.9507, 0.6877], ["Hf", 0.484, 0.7935, 0.9416], ["La", 0.2298, 0.9874, 0.9291], ["La", 0.0517, 0.0405, 0.8028], ["O", 0.0167, 0.0072, 0.628], ["O", 0.4977, 0.9834, 0.9641], ["La", 0.7529, 0.7154, 0.7691], ["O", 0.8253, 0.6748, 0.962], ["O", 0.5785, 0.2555, 0.7581], ["O", 0.541, 0.6869, 0.9141], ["O", 0.0577, 0.4543, 0.9059], ["Hf", 0.3869, 0.7155, 0.735], ["La", 0.9674, 0.1444, 0.6647], ["La", 0.5094, 0.4349, 0.925], ["O", 0.9978, 0.7767, 0.9054], ["Hf", 0.0735, 0.3772, 0.7269], ["O", 0.5414, 0.5447, 0.8001], ["La", 0.8553, 0.8803, 0.9245], ["La", 0.5262, 0.8872, 0.6622], ["O", 0.7765, 0.8258, 0.8194], ["O", 0.0112, 0.1686, 0.7192], ["O", 0.5134, 0.0319, 0.6279], ["O", 0.9925, 0.492, 0.628], ["O", 0.4065, 0.1599, 0.8912], ["O", 0.4635, 0.14, 0.8226]]}, "definitions": "The barrier for holes is the channel's valence edge less the insulator's, and that for electrons is the insulator's conduction edge less the channel's. By our own rule, the glass's valence edge passes over one filled level for every 20 anions, which in oxides usually puts it 0.2 to 0.7 eV under the highest, and with nitrogen can put it further. Its conduction edge passes over up to as many empty levels that are spread over fewer than ten atoms.", "run_times": ["r²SCAN and HSE06 on the channel's crystal (8 atoms): 8 s on 16 vCPUs (Intel Xeon).", "melt, quench and vibrations of the glass with PET-MAD, 6 runs (91 atoms): 1,328 to 1,493 s each on 4 vCPUs (AMD EPYC).", "r²SCAN relaxation of the glass in the DFT code, 6 runs (91 atoms): 168 to 348 s each on 16 vCPUs (AMD EPYC, Intel Xeon).", "levels of the glass in the DFT code, once with HSE06 and twice with dielectric-dependent PBE0, 6 runs (91 atoms): 283 to 843 s each on 16 vCPUs (AMD EPYC, Intel Xeon).", "melt and quench of the insulator on the channel with PET-MAD, 10 runs (271 atoms): 712 to 1,707 s each on 16 vCPUs (AMD EPYC, Intel Xeon).", "r²SCAN relaxation of the stack in the DFT code, 10 runs (367 atoms): 239 to 702 s each on 16 vCPUs (AMD EPYC, Intel Xeon)."]}